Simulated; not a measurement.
{"material": "amorphous SiO₂/largely crystalline HfO₂ with an oxide layer of 75% Lu and 25% Be", "family": "dipole layers between amorphous silica and largely crystalline hafnia", "design": {"dopant": "Lu", "codopant": "Be", "share": 25}, "added_cations_1e14_per_cm2": {"Be": 1.81, "Lu": 5.44}, "method": "Learned potentials made this structure. NEP89 quenched the two films, and PET-MAD relaxed them, and then, with every mass set to 25 u, melted the middle of the stack at 5000 K, held it at 3200 K for 4.5 ps, cooled it to 1400 K in 9 ps and then to 100 K, and relaxed it. r²SCAN at 500 eV (PAW, Γ point, dipole correction) then relaxed it for up to 12 steps, towards 0.12 eV/Å. Atoms tagged 0 stayed where the potentials put them, and those tagged 2 moved as one body. The undoped stacks' and crystalline oxides' values were calculated beforehand in the DFT code, with the same PAW files. A threshold shift is the vacuum step of a blank, which is the same stack with a layer of HfO₂, less this stack's.", "check_against_measurements": "This method missed its check: for six elements, differences between mean shifts were 0.32 V off, where 0.25 was allowed and predicting no change gives 0.44. That supports a large change's direction, and not its size. The other quantities are unchecked. No measured shift was compared for Be. No measured shift was compared for Lu.", "limits": "There is no silicon channel, gate metal or fixed charge, and the layer was put at the interface by hand. The potentials have no explicit long-range electrostatics. PET-MAD's energies favour large dipoles more than r²SCAN's do, so it probably exaggerates differences between layers. The slab's free faces can set its gap. The melt's height is fixed by an assumed volume for each oxide, which the added thickness mostly repeats.", "note": "This is one small glass. Its step scatters from glass to glass by 0.6 to 1.2 V, depending on the layer, so only the mean of many is a prediction. A state's shares are as the DFT code divides it among the atoms, and another division would give other shares.", "zero_of_the_shifts": "The blank only adds HfO₂ to HfO₂, which should shift nothing, yet its vacuum step lies 0.26 ± 0.05 V from that of the stack with no layer, for an unknown cause. So the zero of these shifts is unsure by about that much, and those from the blank were mostly more negative than the measured ones. This layer's mean shift is negative from the blank and positive from the stack with no layer, so the calculation doesn't show which way it moves a threshold.", "threshold_shift_of_all_cells_V": {"mean": -0.246, "standard_error": 0.077, "cells": 128, "mean_from_the_stack_with_no_layer": 0.019}, "r2SCAN": {"vacuum_step_hafnia_less_silica_eV": -1.645, "slab_gap_eV": 4.221, "highest_filled_state_shares": {"O": 0.92, "Si": 0.03, "Hf": 0.0, "Lu": 0.04, "Be": 0.0}, "lowest_empty_state_shares": {"O": 0.39, "Si": 0.0, "Hf": 0.61, "Lu": 0.0, "Be": 0.0}, "threshold_shift_V": 0.761, "largest_force_left_eV_per_angstrom": 0.218, "dopants": {"Be": {"effective_coordination_number": 3.34, "oxygen_bond_angstrom": 1.613, "share_of_its_oxygens_on_Si": 0.0, "share_of_its_oxygens_on_Hf": 1.0}, "Lu": {"effective_coordination_number": 4.88, "oxygen_bond_angstrom": 2.177, "share_of_its_oxygens_on_Si": 0.5, "share_of_its_oxygens_on_Hf": 0.58}}, "Si_O_Si_bridges": 41, "oxygens_on_one_Si": 14, "O_O_bonds": 0}, "structure_from_the_learned_potentials": {"cell_angstrom": [10.5, 10.5, 29.0], "elements": "O Si O O O O Si O O O Si O O Si O O Si Si Si O O Si O O O Si Si O Si O O O Si O O Si Si O O Si O Si O Si O O O O Si Si O O Si O O Si O O Si O O O O O O O Si O O O Si O O O Hf O O O O O Hf O O Hf O O Hf O O O Hf O O O Hf O O O Hf O Hf O O O O O O O O O O O Hf O O Hf Hf Hf O O Hf O O Hf Hf Hf Hf Hf Hf Hf O O O Hf Hf Hf O O O O O O Hf O Lu Be O Be Lu Lu Lu O O O O Lu O O O O Lu O O", "tags": "0100100010110011011101001011001101001001100010000001001000010111011011111122122211121122122121122121112221121222221121222221212221111111211112121111111111111111111", "positions_angstrom": [[7.891, 5.193, 6.582], [9.346, 1.765, 10.54], [6.822, 0.282, 8.312], [1.609, 0.13, 8.263], [1.663, 1.168, 10.562], [0.536, 1.276, 6.141], [8.693, 3.921, 7.247], [8.406, 7.182, 8.284], [3.458, 6.684, 12.698], [0.491, 7.145, 8.176], [9.091, 4.601, 10.366], [7.8, 1.892, 10.11], [2.058, 3.404, 5.633], [9.74, 7.282, 9.222], [9.839, 6.052, 10.31], [7.296, 9.16, 10.139], [4.563, 2.6, 8.521], [3.143, 5.124, 18.619], [3.038, 6.661, 14.338], [9.803, 3.259, 11.048], [5.439, 8.671, 8.016], [8.648, 9.36, 10.996], [3.94, 5.146, 5.494], [1.858, 6.798, 5.903], [3.985, 7.824, 14.918], [4.308, 0.776, 6.192], [6.453, 4.552, 12.116], [6.084, 6.088, 12.686], [6.03, 9.64, 9.166], [7.02, 7.79, 6.11], [3.602, 10.024, 12.566], [6.194, 0.428, 12.654], [7.302, 1.797, 8.578], [9.839, 8.674, 10.085], [4.41, 7.724, 5.748], [0.564, 7.515, 6.58], [4.879, 7.002, 11.976], [9.622, 7.086, 5.952], [4.414, 2.258, 5.444], [3.646, 3.939, 10.89], [5.601, 8.416, 12.41], [1.221, 1.483, 9.065], [6.127, 2.892, 8.619], [3.434, 6.524, 6.23], [2.924, 5.169, 10.099], [3.928, 3.719, 7.567], [5.436, 10.142, 5.835], [4.317, 1.161, 7.784], [8.194, 6.815, 6.703], [3.628, 3.622, 5.978], [8.135, 2.38, 7.294], [1.532, 7.344, 14.604], [0.884, 2.815, 6.562], [3.536, 6.479, 7.84], [10.075, 1.439, 9.148], [1.424, 10.497, 6.641], [8.848, 4.271, 8.807], [2.868, 0.084, 5.904], [5.616, 8.594, 6.399], [9.28, 0.368, 11.448], [0.703, 9.109, 6.322], [6.195, 0.347, 15.922], [5.204, 4.303, 11.144], [4.956, 10.054, 10.332], [10.112, 3.799, 6.473], [3.775, 2.64, 9.914], [3.336, 6.666, 9.502], [1.507, 2.741, 8.078], [7.758, 4.843, 11.214], [3.4, 10.452, 16.237], [5.128, 9.96, 11.999], [4.775, 6.924, 10.363], [10.017, 8.651, 19.631], [1.647, 5.48, 18.104], [10.093, 0.622, 22.027], [8.345, 10.006, 21.74], [0.843, 2.778, 17.52], [6.593, 9.684, 23.552], [8.344, 7.282, 21.548], [8.341, 2.032, 21.54], [10.258, 4.679, 17.929], [8.929, 3.617, 16.543], [8.573, 5.948, 14.693], [4.842, 8.536, 23.129], [9.958, 3.37, 19.492], [3.334, 3.56, 18.995], [1.342, 8.538, 23.132], [1.341, 4.759, 21.742], [3.139, 6.042, 19.998], [4.842, 10.007, 21.737], [8.342, 3.283, 23.126], [4.871, 1.25, 17.837], [8.343, 4.757, 21.74], [10.038, 5.982, 19.851], [8.513, 7.297, 19.29], [3.094, 1.991, 23.496], [3.097, 7.242, 23.505], [3.141, 5.13, 14.83], [6.592, 5.871, 22.031], [0.536, 8.266, 17.268], [10.24, 2.12, 15.826], [0.155, 5.164, 15.88], [4.84, 4.758, 21.741], [6.589, 7.243, 23.5], [6.591, 1.991, 23.494], [3.175, 1.043, 19.863], [1.295, 2.444, 14.656], [4.838, 7.283, 21.545], [8.062, 8.946, 18.041], [4.84, 2.032, 21.54], [10.089, 1.99, 23.499], [1.342, 10.008, 21.74], [3.092, 0.622, 22.025], [1.339, 7.285, 21.55], [10.046, 0.846, 19.861], [8.295, 2.256, 19.474], [8.344, 8.535, 23.131], [3.378, 10.208, 18.236], [3.091, 9.684, 23.553], [1.339, 2.035, 21.542], [4.841, 3.283, 23.126], [10.094, 9.682, 23.556], [10.09, 7.24, 23.508], [1.197, 1.964, 19.337], [10.092, 5.873, 22.034], [10.275, 7.144, 15.78], [1.34, 3.285, 23.128], [6.594, 0.62, 22.024], [3.091, 5.873, 22.033], [6.704, 10.425, 17.8], [1.028, 9.706, 13.071], [8.829, 1.568, 14.404], [6.659, 3.402, 19.302], [9.998, 9.948, 18.022], [4.794, 7.338, 19.327], [4.985, 2.392, 19.485], [6.591, 4.431, 23.554], [4.368, 5.923, 17.934], [8.474, 1.06, 17.822], [2.445, 7.905, 10.006], [9.092, 6.362, 17.548], [10.092, 4.43, 23.556], [3.007, 3.259, 14.242], [3.09, 4.431, 23.556], [6.667, 1.7, 14.224], [4.66, 0.972, 16.088], [3.028, 8.519, 19.231], [9.136, 4.815, 15.534], [1.957, 9.669, 11.153], [7.5, 7.48, 13.846], [9.658, 10.142, 13.882], [6.61, 3.561, 13.313], [10.413, 0.146, 16.029], [8.542, 8.685, 12.447], [1.406, 0.231, 18.297], [2.646, 9.441, 14.523], [6.632, 6.615, 19.78], [8.954, 8.506, 15.038], [3.003, 3.507, 12.299], [4.476, 2.125, 14.984], [1.216, 7.412, 19.336], [6.598, 0.831, 19.817], [5.275, 9.07, 18.355]]}, "structure_after_r2SCAN": {"cell_angstrom": [10.5, 10.5, 29.0], "elements": "O Si O O O O Si O O O Si O O Si O O Si Si Si O O Si O O O Si Si O Si O O O Si O O Si Si O O Si O Si O Si O O O O Si Si O O Si O O Si O O Si O O O O O O O Si O O O Si O O O Hf O O O O O Hf O O Hf O O Hf O O O Hf O O O Hf O O O Hf O Hf O O O O O O O O O O O Hf O O Hf Hf Hf O O Hf O O Hf Hf Hf Hf Hf Hf Hf O O O Hf Hf Hf O O O O O O Hf O Lu Be O Be Lu Lu Lu O O O O Lu O O O O Lu O O", "tags": "0100100010110011011101001011001101001001100010000001001000010111011011111122122211121122122121122121112221121222221121222221212221111111211112121111111111111111111", "positions_angstrom": [[7.891, 5.193, 6.582], [9.365, 1.776, 10.503], [6.822, 0.282, 8.312], [1.609, 0.13, 8.263], [1.649, 1.22, 10.565], [0.536, 1.276, 6.141], [8.693, 3.921, 7.247], [8.406, 7.182, 8.284], [3.586, 6.617, 12.58], [0.491, 7.145, 8.176], [9.151, 4.602, 10.346], [7.818, 1.92, 10.099], [2.058, 3.404, 5.633], [9.74, 7.282, 9.222], [9.893, 6.053, 10.298], [7.271, 9.148, 10.125], [4.563, 2.6, 8.521], [3.458, 5.269, 18.026], [3.086, 6.612, 14.173], [9.857, 3.254, 11.018], [5.439, 8.671, 8.016], [8.613, 9.362, 10.98], [3.94, 5.146, 5.494], [1.858, 6.798, 5.903], [3.903, 7.831, 14.823], [4.308, 0.776, 6.192], [6.516, 4.695, 12.074], [6.222, 6.261, 12.556], [6.03, 9.64, 9.166], [7.02, 7.79, 6.11], [3.526, 10.092, 12.508], [6.124, 0.579, 12.402], [7.302, 1.797, 8.578], [9.814, 8.669, 10.094], [4.41, 7.724, 5.748], [0.564, 7.515, 6.58], [4.956, 7.084, 11.868], [9.622, 7.086, 5.952], [4.414, 2.258, 5.444], [3.71, 4.002, 10.852], [5.536, 8.535, 12.371], [1.221, 1.483, 9.065], [6.127, 2.892, 8.619], [3.434, 6.524, 6.23], [2.975, 5.207, 10.062], [3.928, 3.719, 7.567], [5.436, 10.142, 5.835], [4.317, 1.161, 7.784], [8.194, 6.815, 6.703], [3.628, 3.622, 5.978], [8.135, 2.38, 7.294], [1.526, 7.154, 14.252], [0.884, 2.815, 6.562], [3.536, 6.479, 7.84], [10.074, 1.416, 9.112], [1.424, 10.497, 6.641], [8.848, 4.271, 8.807], [2.868, 0.084, 5.904], [5.616, 8.594, 6.399], [9.265, 0.374, 11.407], [0.703, 9.109, 6.322], [6.391, 0.265, 15.476], [5.256, 4.402, 11.129], [4.887, 10.06, 10.256], [10.112, 3.799, 6.473], [3.819, 2.666, 9.929], [3.375, 6.693, 9.47], [1.507, 2.741, 8.078], [7.815, 4.848, 11.167], [3.607, 10.472, 15.896], [5.034, 10.051, 11.915], [4.84, 6.998, 10.264], [10.348, 8.757, 19.128], [1.948, 5.629, 17.525], [10.389, 0.782, 21.507], [8.642, 10.166, 21.22], [1.066, 2.894, 17.141], [6.89, 9.844, 23.032], [8.64, 7.442, 21.028], [8.637, 2.192, 21.021], [10.575, 4.76, 17.671], [8.914, 3.696, 16.8], [8.367, 6.064, 14.759], [5.139, 8.696, 22.609], [10.314, 3.481, 19.217], [3.68, 3.706, 18.363], [1.638, 8.698, 22.613], [1.638, 4.919, 21.223], [3.436, 6.122, 19.452], [5.138, 10.166, 21.218], [8.638, 3.443, 22.607], [5.171, 1.321, 17.374], [8.64, 4.917, 21.22], [10.38, 6.117, 19.386], [8.799, 7.447, 18.859], [3.39, 2.151, 22.976], [3.394, 7.402, 22.985], [3.248, 5.118, 14.758], [6.889, 6.031, 21.512], [0.79, 8.347, 16.689], [10.29, 2.339, 15.52], [-0.007, 4.936, 15.512], [5.137, 4.918, 21.221], [6.886, 7.403, 22.98], [6.888, 2.151, 22.974], [3.464, 1.209, 19.382], [1.346, 2.488, 14.343], [5.135, 7.443, 21.025], [8.322, 9.038, 17.643], [5.137, 2.192, 21.02], [10.385, 2.15, 22.979], [1.638, 10.167, 21.22], [3.388, 0.782, 21.506], [1.636, 7.445, 21.03], [10.269, 0.961, 19.319], [8.587, 2.478, 18.837], [8.64, 8.695, 22.611], [3.68, 10.305, 17.86], [3.388, 9.844, 23.033], [1.635, 2.194, 21.023], [5.137, 3.443, 22.606], [10.39, 9.842, 23.036], [10.386, 7.4, 22.989], [1.461, 2.018, 18.89], [10.388, 6.033, 21.514], [10.309, 7.073, 15.39], [1.637, 3.445, 22.609], [6.891, 0.78, 21.505], [3.388, 6.033, 21.513], [6.982, 10.522, 17.366], [0.964, 9.603, 12.909], [8.865, 1.744, 14.208], [6.908, 3.57, 18.866], [10.27, 10.044, 17.513], [5.104, 7.432, 18.83], [5.271, 2.549, 18.972], [6.888, 4.591, 23.034], [4.679, 6.098, 17.375], [8.767, 1.133, 17.243], [2.466, 7.91, 9.965], [9.362, 6.43, 17.188], [10.388, 4.59, 23.036], [3.092, 3.264, 14.123], [3.387, 4.591, 23.036], [6.704, 1.822, 13.932], [4.854, 0.943, 15.715], [3.346, 8.626, 18.853], [8.908, 4.926, 15.664], [1.941, 9.674, 11.04], [7.35, 7.676, 13.952], [9.685, 10.248, 13.71], [6.654, 3.781, 13.33], [10.716, 0.335, 15.6], [8.435, 8.744, 12.441], [1.686, 0.248, 17.893], [2.477, 9.399, 14.454], [6.927, 6.702, 19.309], [9.078, 8.577, 14.899], [3.039, 3.57, 12.229], [4.633, 2.156, 14.74], [1.541, 7.544, 18.79], [6.931, 1.005, 19.284], [5.572, 9.164, 17.916]]}, "run_times": ["melt and quench of 2 cells with the learned potential PET-MAD, 64 runs (163 atoms): 2,660 to 5,688 s each on 4 vCPUs (AMD EPYC, Intel Xeon).", "r²SCAN relaxation, 128 runs (163 atoms): 134 to 571 s each on 16 vCPUs (AMD EPYC, Intel Xeon).", "HSE06 single point, 4 runs (163 atoms): 427 to 854 s each on 16 vCPUs (AMD EPYC, Intel Xeon)."]}